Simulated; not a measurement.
{"formula": "La2MgFe2", "space_group": "Cmmm", "property": "magnetic ground state among collinear orders", "method": {"name": "r²SCAN", "program": "dft", "known_error": "On metals of V to Ni other than oxides and halides in our tests, it told rightly whether a magnet has a net moment or is an antiferromagnet in 82 of 96, made strong magnets' net moments 14% too large on average, and gave moments to 13 of 22 that have no magnetic order. Its competing phases and elements may have used any of our builds. Put on one zero, their energies agreed within 0.13 meV per atom in nine of ten, but about one magnetic run in fifty ended in another state."}, "notes": ["The moments are spins alone, and a site's is that within a sphere whose radius is about 0.4 of its atom's shortest bond.", "Moments that are too large can reverse the polarisation's sign, as they do in iron.", "r²SCAN puts the magnetic metals Cr, Fe and Co too low in energy beside many of their compounds, so one that has been made can seem unstable, most of all where that element is among its competing phases.", "In our tests r²SCAN made most magnetic metals' net moments too large, a few by over half. A weak moment can be several times too large, and even a large one may not be real."], "caution": "Some of these results are doubtful; see the notes after them.", "values": {"magnetic_order": "ferromagnetic", "kind_of_order_is_decided_in_this_method": true, "net_moment_μB_per_formula_unit": 4.11, "magnetisation_T": 0.38, "site_moments_μB": {"La": -0.26, "Fe": 2.76}, "spin_polarisation_at_fermi_level_percent": -12, "list_of_orders": [{"order": "parallel spins", "energy_meV_per_magnetic_atom": 0}, {"order": "spins opposed in none of the Fe–Fe pairs at 2.50 Å, half at 3.93 Å and none at 6.18 Å", "energy_meV_per_magnetic_atom": 68}, {"order": "spins opposed in none of the Fe–Fe pairs at 2.50 Å, none at 3.93 Å and all at 6.18 Å", "energy_meV_per_magnetic_atom": 73}, {"order": "spins opposed in none of the Fe–Fe pairs at 2.50 Å, all at 3.93 Å and none at 6.18 Å", "energy_meV_per_magnetic_atom": 87}, {"order": "spins opposed in all of the Fe–Fe pairs at 2.50 Å, none at 3.93 Å and none at 6.18 Å", "energy_meV_per_magnetic_atom": 380}]}, "structure": {"cell": {"a": 4.322, "b": 14.866, "c": 3.93}, "sites": [["La", "4i", 0, 0.1372, 0], ["Mg", "2c", 0.5, 0, 0.5], ["Fe", "4j", 0, 0.292, 0.5]], "relaxed_in": "r²SCAN", "starting_structure": "a guess, made by putting other elements into a known structure and scaling its cell"}, "ground_state": {"method": "r²SCAN", "program": "dft", "energy_above_hull_meV_per_atom": 194}, "notes_on_the_results": {"notes": ["By their coarse meshes of k-points, the list's energies can be several meV off.", "The polarisation is averaged over about 0.1 eV, and is negative since it favours the minority spin.", "The opposed moments on La are too small to count in the order's name, and over 0.5 μB they would make it ferrimagnetic.", "This is the lowest state found from 19 collinear starts. The list's distances and energies, per Fe, are from rougher runs with fewer k-points, on the structure relaxed from parallel spins. With the two compared states relaxed and with the full k-points, the best other state (spins opposed in none of the pairs at 2.50 Å, none at 3.93 Å and all at 6.18 Å) lies 60 meV per Fe higher. The list leaves out further states, from +132 up."]}}